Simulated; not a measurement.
{"reaction": "[SnCl₂(OH)₄]²⁻ + Cl⁻ + H⁺ ⇌ [SnCl₃(OH)₃]²⁻ + H₂O", "what": "Exchange of hydroxide, oxide or water for Cl⁻, and a proton, to give Sn(IV) with 3 × chloride, at a net charge of −2", "ligand": {"name": "chloride", "as_a_neutral_molecule": "HCl", "SMILES_without_its_movable_protons,_and_with_its_donors_numbered": "[Cl-:1]"}, "about": "An equilibrium in water at 25 °C and infinite dilution, of the sort that decides what wet etches, cleans and polishes dissolve and keep in solution. A complex here has one central atom, and is given in its lowest form found, with whatever number of bound waters that has. Ions and ligands are crossed to fill series, so many of these species would really precipitate, polymerise or react further, or form too slowly to be seen, and none of that is considered.", "series": ["Exchange of hydroxide, oxide or water for Cl⁻, and a proton, to give M(IV) with 3 × chloride, at a net charge of −2", "Exchange of hydroxide, oxide or water for L, with a charge of −1, and a proton, to give Sn(IV) with 3 × L, at a net charge of −2", "Exchange of hydroxide, oxide or water for Cl⁻, and a proton, to give Sn(IV) with n × chloride, at a net charge of −2", "Exchange of hydroxide, oxide or water for Cl⁻, and a proton, to give Sn(IV) with 3 × chloride, at a net charge of q"], "method": {"solvent": "There are two models of the water, both inside a continuum. The fuller one gives each solute 12 explicit outer waters, beyond any that are bound to its centre. The other has no outer waters. The continuum has no hydrogen bonds, and hydrates small or highly charged ions too weakly, so without outer waters a reaction that neutralises charge is often too favourable by many powers of ten.", "structures": "The learned potential OrbMol-v2, with a cheap continuum and corrections from DFT, searched the number of bound waters, the donors, the protons' places, the shape and the conformation. The lowest forms were then relaxed in B3LYP-D4 by PySCF, in C-PCM water with SMD's radii, with def2-SVP on H to F, def2-TZVP on heavier atoms (less the main groups' f functions), and diffuse functions on N, chalcogens and halogens. They were ranked by their free energy in ωB97M-V, the main method, less 8 kJ/mol for each bound water, which is our estimate of its gain from outer waters. The lowest was given outer waters, as were any close second and any likely form with one or two more bound waters, which may last only among outer ones. The lowest of those was then taken, by that method and the potential's vibrations, or by DFT's own where those were in doubt. It's used in every method. The model with no outer waters uses the form from which that cluster was begun, which needn't be its own lowest. Except under its clusters, a species is described below as it is with no outer waters.", "outer_waters": "The learned potential searched about 250 arrangements of the outer waters on that form, and B3LYP-D4 relaxed the whole of the likeliest cluster in which the solute keeps its protons and ligands. Its vibrations are from one-sided differences of DFT's forces, less the potential's estimate of their anharmonic error. A solute X has the chemical potential of X(H₂O)₁₂, less that of (H₂O)₁₂ at a twelfth of the liquid's concentration. One minimum so stands for the liquid's many arrangements. Bound waters may come off as it relaxes, which leaves more than 12 outer ones, and those further ones are subtracted at water's own chemical potential. The solute's conformation isn't searched again among the waters, so it may keep an inner hydrogen bond that they would really open. A free ligand, or an ion with only water's ligands, usually has the mean of two or three independent searches. Any CCSD(T) value with outer waters is ωB97M-V's, plus what CCSD(T) changes in the reaction without them, in which each proton is for this counted as H₃O⁺ less H₂O. There is none if a species has another form among the waters.", "free_energies": "All methods share the terms for nuclear motion: a rigid rotor with B3LYP-D4's unscaled harmonic vibrations, from differences of its forces, with Grimme's free-rotor entropy for modes under about 100 cm⁻¹. Small imaginary wavenumbers, which waters' nearly free turns often give, count as real. The terms include the spin's multiplicity and the symmetry number, which for a complex and its clusters is that of its donors on the nearest ideal polyhedron, halved if it's chiral and its ligand isn't. A linear complex has the whole molecule's, if that is larger. Other forms, conformers and orbital degeneracy aren't counted. Solutes are at 1 mol/L, and water is the pure liquid.", "energies": "Final energies are single points by PySCF, in the def2-TZVPD basis with density fitting, in SMD's continuum of water at 25 °C, with SMD18's radii for Br and I and at least 2 Å for each metal. Elements past Kr have def2's scalar-relativistic core potentials, and there is no other relativity, no spin–orbit coupling and no counterpoise correction. The second continuum is C-PCM, with 1.2 times the van der Waals radii (1.32 Å for H, and at least 2.4 Å for metals) and no surface tensions. The values in a vacuum are on the same structures. There most ions with two or more negative charges don't bind their last electrons, which only the basis holds in. CCSD(T) is a composite estimate of its basis limit in a vacuum, with ωB97M-V's solvation energy added: Hartree–Fock in quadruple zeta, MP2's correlation extrapolated from triple and quadruple zeta (both by PySCF), and Psi4's DLPNO-CCSD(T) less its local MP2 in triple zeta, with its normal cut-offs, but for a tight one on pairs and looser ones on triples. The bases are jun-cc-pV(n+d)Z for H, B to F and Al to Cl, cc-pwCVnZ for the d block, and aug-cc-pwCVnZ less its highest diffuse shell for the heavier p block, with core potentials from Cu on. The d block's outer cores and the heavier p block's d shells are correlated, and other cores are frozen. On 14 small reactions of ours, the local approximation was 0.014 eV (0.6% of their mean size) from canonical CCSD(T) on average, and at most 0.04 eV (3%), and bound every complex a little too weakly.", "water": "With outer waters, a water molecule's chemical potential is the step from (H₂O)₁₂ to (H₂O)₁₃, by the means of about 16 searches of each. Without them, it's that of one molecule in the continuum, at 55.34 mol/L.", "protons": "With outer waters, the proton's chemical potential is calculated, as the step from (H₂O)₁₂ to H⁺(H₂O)₁₂. Without them it isn't calculated: its hydration free energy is −1112.5 kJ/mol, which Tissandier and colleagues derived from measurements (as given by Kelly, Cramer and Truhlar, J. Phys. Chem. B 111, 408).", "properties": "Charges, spins and Wiberg's bond orders are of ωB97M-V's orbitals in SMD, in intrinsic atomic orbitals that are built on the free atoms' Hartree–Fock orbitals. The frontier levels are that calculation's too, where the lowest empty one is often a diffuse state, and the dipole is about the centre of mass.", "tests": "Of 464 species that were searched again with twice the starts, 13 came out over 14 kJ/mol lower with outer waters, which is 2.5 powers of ten in a constant, and 13 as much higher. The largest fall was 25 kJ/mol. Of 925 searches of outer waters on ions that had several, 1 ended over 25 kJ/mol above their middle one, or the lower of two. Such a stray is left out, but wouldn't be noticed in a complex with a ligand, which nearly always has only one. In 189 reactions with no outer waters, ωB97M-V/def2-QZVPPD was 2.9 kJ/mol from the main method on average (4.2% of their free energies' mean size). In 189 reactions with no outer waters, ωB97M-V by Psi4 was 0.9 kJ/mol from the main method on average (1.3% of their free energies' mean size).", "runs": "The runs below include those on rival forms, whose warnings needn't apply to the forms that are used."}, "results": [{"model": "with 12 outer waters", "equation": "[SnCl₂(OH)₄]²⁻ + Cl⁻ + H⁺ ⇌ [SnCl₃(OH)₃]²⁻ + H₂O", "known_error": "We found too few measured constants of this sort to check it. As a rough guide, this is the check of our binding constants. Against 553 binding constants that were measured, or follow from measured constants, ωB97M-V's values with 12 outer waters were 2.5 powers of ten off on average (50% of their mean size), with a mean error of +1.8.", "scatter": "Independent searches of one solute's outer waters scatter by about 6 kJ/mol, which here is a standard deviation of about 1.5 in the value.", "log₁₀ K of exchange": {"ωB97M-V": 3.8, "PBE0-D3(BJ)": 3.0, "r²SCAN-D4": 1.9, "CCSD(T)": 5.0}, "agreement": "The 4 methods agree in sign, and span 3.1, or 82% of ωB97M-V's value. They share the structures and the model of the water, whose errors aren't in that spread."}, {"model": "with no outer waters", "equation": "[SnCl₂(OH)₄]²⁻ + Cl⁻ + H⁺ ⇌ [SnCl₃(OH)₃]²⁻ + H₂O", "known_error": "We found too few measured constants of this sort to check it. As a rough guide, this is the check of our binding constants. Against 553 binding constants that were measured, or follow from measured constants, ωB97M-V's values with no outer waters were 9.3 powers of ten off on average (185% of their mean size), with a mean error of +9.3.", "log₁₀ K of exchange": {"ωB97M-V": 10.1, "PBE0-D3(BJ)": 13.5, "r²SCAN-D4": 12.0, "LC-ωPBE-D3(BJ)": 13.1, "CCSD(T)": 12.9}, "agreement": "The 5 methods agree in sign, and span 3.4, or 34% of ωB97M-V's value. They share the structures and the model of the water, whose errors aren't in that spread.", "in_another_continuum": {"ωB97M-V in C-PCM": 8.3}}], "free_energy's_parts_kJ_per_mol": {"ωB97M-V energy in a vacuum": -1501.5, "ωB97M-V SMD solvation": 286.7, "the protons' cited hydration": 1112.5, "B3LYP-D4 nuclear motion, with spin and symmetry": 44.7, "total with no outer waters": -57.6, "ωB97M-V change to the model with outer waters": 35.8, "total with 12 outer waters": -21.7}, "species": [{"species": "[SnCl₂(OH)₄]²⁻", "spin": "singlet", "coordination_number": 6, "shape": "octahedral", "opposite_each_other": ["Cl and OH", "Cl and OH", "OH and OH"], "bonds_to_the_centre": [{"donor": "Cl", "B3LYP-D4_lengths_Å": [2.571, 2.573], "ωB97M-V_bond_orders": [0.5, 0.5]}, {"donor": "OH", "B3LYP-D4_lengths_Å": [2.061, 2.062, 2.068, 2.069], "ωB97M-V_bond_orders": [0.53, 0.54, 0.54, 0.52]}], "ωB97M-V_charges_e": {"Sn": 1.72, "Cl, on average": -0.62, "OH, on average": -0.62}, "most_positive_proton": {"on": "O", "ωB97M-V_charge_e": 0.377, "B3LYP-D4_bond_length_Å": 0.969}, "ωB97M-V_levels_eV": {"highest filled": -9.699, "lowest empty": 0.423}, "ωB97M-V_dipole_D": 3.25, "ωB97M-V_SMD_solvation_energy_kJ_per_mol": -812.6, "CCSD_T1_diagnostic": 0.0143, "B3LYP-D4_zero_point_energy_kJ_per_mol": 138.2, "symmetry_number": 2, "searched": {"relaxations by the learned potential": 264, "constitutions ranked by DFT": 6, "forms that DFT began to relax": 6}, "its_clusters_with_outer_waters": [{"hydrogen_bonds_given_to_the_outer_waters": 4, "hydrogen_bonds_taken_from_them": 9, "ωB97M-V_charge_on_them_e": -0.53, "B3LYP-D4_bonds_to_the_centre_Å": {"Cl": [2.552, 2.553], "OH": [2.062, 2.063, 2.071, 2.086]}, "ωB97M-V_chemical_potential_less_that_with_no_outer_waters_kJ_per_mol": -13.5}]}, {"species": "Cl⁻", "spin": "singlet", "ωB97M-V_most_negative_donor's_charge_e": -1.0, "ωB97M-V_levels_eV": {"highest filled": -8.9, "lowest empty": 2.17}, "ωB97M-V_dipole_D": 0.0, "ωB97M-V_SMD_solvation_energy_kJ_per_mol": -269.7, "CCSD_T1_diagnostic": 0.0066, "B3LYP-D4_zero_point_energy_kJ_per_mol": 0.0, "symmetry_number": 1, "its_clusters_with_outer_waters": [{"hydrogen_bonds_given_to_the_outer_waters": 0, "hydrogen_bonds_taken_from_them": 4, "ωB97M-V_charge_on_them_e": -0.25, "ωB97M-V_chemical_potential_less_that_with_no_outer_waters_kJ_per_mol": -32.2}, {"hydrogen_bonds_given_to_the_outer_waters": 0, "hydrogen_bonds_taken_from_them": 4, "ωB97M-V_charge_on_them_e": -0.27, "ωB97M-V_chemical_potential_less_that_with_no_outer_waters_kJ_per_mol": -30.5}, {"hydrogen_bonds_given_to_the_outer_waters": 0, "hydrogen_bonds_taken_from_them": 4, "ωB97M-V_charge_on_them_e": -0.26, "ωB97M-V_chemical_potential_less_that_with_no_outer_waters_kJ_per_mol": -31.9}]}, {"species": "[SnCl₃(OH)₃]²⁻", "spin": "singlet", "coordination_number": 6, "shape": "octahedral", "opposite_each_other": ["Cl and Cl", "Cl and OH", "OH and OH"], "bonds_to_the_centre": [{"donor": "Cl", "B3LYP-D4_lengths_Å": [2.519, 2.546, 2.553], "ωB97M-V_bond_orders": [0.54, 0.52, 0.51]}, {"donor": "OH", "B3LYP-D4_lengths_Å": [2.056, 2.059, 2.061], "ωB97M-V_bond_orders": [0.56, 0.55, 0.53]}], "ωB97M-V_charges_e": {"Sn": 1.62, "Cl, on average": -0.6, "OH, on average": -0.6}, "most_positive_proton": {"on": "O", "ωB97M-V_charge_e": 0.379, "B3LYP-D4_bond_length_Å": 0.97}, "ωB97M-V_levels_eV": {"highest filled": -9.573, "lowest empty": 0.322}, "ωB97M-V_dipole_D": 2.46, "ωB97M-V_SMD_solvation_energy_kJ_per_mol": -764.8, "CCSD_T1_diagnostic": 0.0135, "B3LYP-D4_zero_point_energy_kJ_per_mol": 107.6, "symmetry_number": 2, "searched": {"relaxations by the learned potential": 352, "constitutions ranked by DFT": 5, "forms that DFT began to relax": 9}, "B3LYP-D4_harmonic_wavenumbers_cm⁻¹": "92 98 114 123 150 155 175 181 205 208 213 215 237 240 254 456 501 514 816 842 858 3773 3783 3793", "B3LYP-D4_atoms_Å": "Sn 0.000 0.000 0.000; Cl -1.799 0.642 1.694; Cl -1.379 -2.058 -0.588; Cl 1.818 -0.818 -1.540; O -0.974 0.995 -1.517; O 1.047 1.726 0.412; O 0.964 -0.979 1.529; H -1.584 0.378 -1.952; H 0.859 2.388 -0.271; H 0.400 -0.918 2.316", "its_clusters_with_outer_waters": [{"hydrogen_bonds_given_to_the_outer_waters": 3, "hydrogen_bonds_taken_from_them": 9, "ωB97M-V_charge_on_them_e": -0.49, "B3LYP-D4_bonds_to_the_centre_Å": {"Cl": [2.528, 2.534, 2.54], "OH": [2.056, 2.058, 2.059]}, "ωB97M-V_chemical_potential_less_that_with_no_outer_waters_kJ_per_mol": -11.2}], "the_first_cluster's_B3LYP-D4_atoms_Å": "Sn 0.000 0.000 0.000; Cl -1.738 0.841 1.631; Cl -1.649 -1.815 -0.663; Cl 1.594 -1.006 -1.693; O -0.711 1.277 -1.450; O 1.311 1.447 0.644; O 0.811 -1.306 1.368; H -1.214 0.807 -2.150; H 1.185 2.326 0.222; H 0.918 -0.901 2.262; O 3.404 -1.986 1.030; H 3.517 -2.139 0.079; H 2.434 -1.783 1.122; O 3.518 1.333 -2.778; H 3.042 0.558 -2.420; H 4.134 1.599 -2.052; O 1.005 4.086 -0.380; H 1.190 3.773 -1.297; H 0.023 4.097 -0.361; O 1.083 2.204 3.226; H 0.176 2.528 3.327; H 1.140 1.932 2.269; O -2.136 -0.227 -3.409; H -1.517 -0.495 -4.106; H -2.111 -0.961 -2.765; O 1.084 -0.447 4.021; H 0.158 -0.727 4.184; H 1.043 0.524 3.851; O -1.773 3.648 -0.705; H -1.464 2.744 -0.986; H -2.005 4.099 -1.530; O 1.150 2.801 -2.825; H 0.520 2.180 -2.382; H 2.012 2.326 -2.835; O 5.181 2.033 -0.697; H 4.751 1.541 0.055; H 6.064 1.643 -0.783; O -0.656 -3.387 2.227; H -1.332 -3.545 1.551; H -0.093 -2.662 1.837; O 3.842 0.790 1.291; H 3.825 -0.190 1.217; H 2.914 1.055 1.052; O -1.606 -1.418 3.974; H -1.346 -2.200 3.432; H -1.785 -0.733 3.301"}], "run_times": ["a search by a learned potential (OrbMol-v2, with a cheap continuum), with single points by B3LYP-D4 in C-PCM water in PySCF, 3 runs (3 to 11 atoms): 18 to 68 s each on 8 vCPUs (AMD EPYC, Intel Xeon).", "relaxation of the likeliest forms by B3LYP-D4 in C-PCM water, in PySCF, 2 runs (10 to 11 atoms): 191 to 308 s each on 8 vCPUs (AMD EPYC).", "a search by a learned potential (OrbMol-v2, with a cheap continuum), with single points and forces by B3LYP-D4 in C-PCM water in PySCF, 2 runs (10 to 11 atoms): 92 s each on 8 vCPUs (AMD EPYC, Intel Xeon).", "relaxation of the likeliest forms by B3LYP-D4 in C-PCM water, in PySCF (3 atoms): 17 s on 4 vCPUs (AMD EPYC).", "vibrations by B3LYP-D4 in C-PCM water, in PySCF (3 atoms): 5 s on 4 vCPUs (AMD EPYC).", "def2-TZVPD single points in PySCF, in four functionals in SMD water, and in ωB97M-V also in C-PCM and a vacuum, 10 runs (1 to 11 atoms): 9 to 264 s each on 4 vCPUs (AMD EPYC, Intel Xeon).", "vibrations by B3LYP-D4 in C-PCM water, in PySCF, 2 runs (10 to 11 atoms): 102 to 149 s each on 16 vCPUs (AMD EPYC, Intel Xeon).", "a search of outer waters by a learned potential (OrbMol-v2, with a cheap continuum), 5 runs (37 to 47 atoms): 396 to 906 s each on 32 vCPUs (AMD EPYC, Intel Xeon).", "relaxation with outer waters by B3LYP-D4 in C-PCM water, in PySCF, 5 runs (37 to 47 atoms): 310 to 1,177 s each on 16 vCPUs (AMD EPYC, Intel Xeon).", "vibrations with outer waters by B3LYP-D4 in C-PCM water, in PySCF, 7 runs (37 to 47 atoms): 642 to 1,721 s each on 32 vCPUs (AMD EPYC, Intel Xeon).", "def2-TZVPD single points in PySCF, in three functionals in SMD water, 2 runs (46 to 47 atoms): 935 to 1,105 s each on 16 vCPUs (AMD EPYC, Intel Xeon).", "single point by B3LYP-D4 in C-PCM water, in PySCF (1 atoms): 11 s on 4 vCPUs (AMD EPYC).", "def2-TZVPD single points in PySCF, in three functionals in SMD water, 3 runs (37 atoms): 535 to 639 s each on 8 vCPUs (AMD EPYC, Intel Xeon)."]}